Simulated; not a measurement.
{"formula": "SrCaGe", "space_group": "P-62m", "property": "electric field gradients and quadrupole couplings", "method": {"name": "r²SCAN", "program": "dft", "known_error": "In our tests on 74 crystals, 83 quadrupole couplings of various elements lay typically 10% from the measured ones, and within 25% four times in five, though small ones can be far off."}, "notes": ["The gradients are for atoms at rest. Vzz is the tensor's principal value of largest size. A coupling is the size of eQVzz/h, for the isotope's tabulated quadrupole moment Q (Stone, IAEA, INDC(NDS)-0833, 2021). A site's number counts its element's sites in the structure's order."], "caution": "The crystal's structure or ground state is in some doubt; see the notes after the results.", "structure": {"cell": {"a": 8.093, "c": 4.858}, "sites": [["Sr", "3f", 0.4183, 0, 0], ["Ca", "3g", 0.7427, 0, 0.5], ["Ge", "1a", 0, 0, 0], ["Ge", "2d", "1/3", "2/3", 0.5]], "relaxed_in": "r²SCAN", "starting_structure": "a calculated one from the Open Quantum Materials Database"}, "values": {"sites": {"Sr": {"Vzz_1e21_V_per_m2": 6.81, "asymmetry": 0.13, "isotope": "87Sr", "quadrupole_coupling_size_MHz": 50.2, "highest_NQR_line_MHz": 8.36}, "Ca": {"Vzz_1e21_V_per_m2": 1.42, "asymmetry": 0.28, "Vzz_axis": "along c", "isotope": "43Ca", "quadrupole_coupling_size_MHz": 1.4, "highest_NQR_line_MHz": 0.298}, "Ge1": {"Vzz_1e21_V_per_m2": -3.82, "asymmetry": 0.0, "isotope": "73Ge", "quadrupole_coupling_size_MHz": 18.1, "highest_NQR_line_MHz": 3.02}, "Ge2": {"Vzz_1e21_V_per_m2": 2.27, "asymmetry": 0.0, "isotope": "73Ge", "quadrupole_coupling_size_MHz": 10.8, "highest_NQR_line_MHz": 1.79}}}, "ground_state": {"method": "r²SCAN", "program": "dft", "energy_above_hull_meV_per_atom": 42, "magnetic_order": "none"}, "notes_on_the_results": {"notes": ["The remaining notes are on the crystal's structure and ground state.", "The crystal lies 42 meV per atom above another structure of this formula, a measured one (COD 1528698) in space group Pnma.", "In r²SCAN, a gap as narrow as this crystal's is often half the real one, or less."]}, "run_times": {"this_property": ["r²SCAN single point with electric field gradients (9 atoms, 1,700 k-points): 21 s on 16 vCPUs (AMD EPYC).", "r²SCAN single point with electric field gradients (9 atoms, 832 k-points): 84 s on 4 vCPUs (Intel Xeon).", "Together these used 11 vCPU-minutes."]}}